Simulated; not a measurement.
{"formula": "BiCdS2Cl", "space_group": "Pnma", "property": "infrared spectrum", "method": {"name": "r²SCAN, from the harmonic vibrations at Γ and the Born charges", "program": "dft", "known_error": "In our tests of r²SCAN on 200 measured infrared and Raman lines of 41 crystals, half of the frequencies were within 1.6% and nine in ten within 7%, soft ones worst, but no intensity was compared with a measurement."}, "notes": ["By symmetry, the optical modes are 10Ag + 5B1g + 10B2g + 5B3g, seen in Raman spectra alone; 9B1u + 4B2u + 9B3u, seen in infrared spectra alone; and 5Au, seen in neither.", "Only a few kinds of bond are examined in naming a mode's motion, so it may also stretch others.", "The lines are at their harmonic, transverse frequencies. Stability away from Γ wasn't calculated. Intensities are areas, averaged over directions and for a mole of the formula as it's written. A relative one has the largest as 100, and is null where symmetry forbids the line. Brackets give the direction of the field that is absorbed. Only the main shares of the kinetic energy are given.", "The values leave out spin–orbit coupling.", "The remaining notes are on the crystal's structure and ground state.", "Without spin–orbit coupling, the gap in r²SCAN of a compound of Pb, Bi or Po can be far wider than the real one, as it is in PbTe and Bi₂Te₃.", "With spin–orbit coupling a gap in r²SCAN is usually too narrow, so it needn't be nearer the real one than the gap without."], "values": {"infrared_active_lines": 22, "strongest_line_cm-1": 109, "its_intensity_km_per_mol": 973, "total_intensity_km_per_mol": 2143, "highest_polar_longitudinal_frequency_cm-1": 315, "lines": [{"frequency_cm-1": 30, "symmetry": "Au", "relative_intensity": null, "raman_active": false, "kinetic_energy": "Bi 79%"}, {"frequency_cm-1": 32, "symmetry": "B1g", "relative_intensity": null, "raman_active": true, "kinetic_energy": "Bi 95%"}, {"frequency_cm-1": 33, "symmetry": "B3g", "relative_intensity": null, "raman_active": true, "kinetic_energy": "Bi 95%"}, {"frequency_cm-1": 42, "symmetry": "B2g", "relative_intensity": null, "raman_active": true, "kinetic_energy": "Bi 75%, Cd 17%"}, {"frequency_cm-1": 42, "symmetry": "B1u (∥ c)", "relative_intensity": 0, "raman_active": false, "kinetic_energy": "Bi 86%"}, {"frequency_cm-1": 46, "symmetry": "Ag", "relative_intensity": null, "raman_active": true, "kinetic_energy": "Cd 45%, Bi 30%, S 17%"}, {"frequency_cm-1": 49, "symmetry": "B2u (∥ b)", "relative_intensity": 2, "raman_active": false, "kinetic_energy": "Cd 49%, Bi 39%"}, {"frequency_cm-1": 49, "symmetry": "B1g", "relative_intensity": null, "raman_active": true, "kinetic_energy": "Cd 86%"}, {"frequency_cm-1": 50, "symmetry": "Au", "relative_intensity": null, "raman_active": false, "kinetic_energy": "Cd 69%, Cl 16%"}, {"frequency_cm-1": 52, "symmetry": "B3u (∥ a)", "relative_intensity": 0, "raman_active": false, "kinetic_energy": "Bi 41%, Cd 28%, Cl 18%"}, {"frequency_cm-1": 52, "symmetry": "B3g", "relative_intensity": null, "raman_active": true, "kinetic_energy": "Cd 86%"}, {"frequency_cm-1": 56, "symmetry": "Ag", "relative_intensity": null, "raman_active": true, "kinetic_energy": "Cd 66%, Bi 24%"}, {"frequency_cm-1": 65, "symmetry": "B3u (∥ a)", "relative_intensity": 2, "raman_active": false, "kinetic_energy": "Bi 43%, Cd 37%"}, {"frequency_cm-1": 67, "symmetry": "B2g", "relative_intensity": null, "raman_active": true, "kinetic_energy": "Cd 48%, Bi 34%"}, {"frequency_cm-1": 71, "symmetry": "Ag", "relative_intensity": null, "raman_active": true, "kinetic_energy": "Bi 77%, Cd 17%"}, {"frequency_cm-1": 83, "symmetry": "B1u (∥ c)", "relative_intensity": 4, "raman_active": false, "kinetic_energy": "Cl 88%"}, {"frequency_cm-1": 90, "symmetry": "B3u (∥ a)", "relative_intensity": 3, "raman_active": false, "kinetic_energy": "Cl 43%, Bi 38%"}, {"frequency_cm-1": 90, "symmetry": "B1u (∥ c)", "relative_intensity": 1, "raman_active": false, "kinetic_energy": "Cd 64%, Bi 19%"}, {"frequency_cm-1": 93, "symmetry": "B3u (∥ a)", "relative_intensity": 6, "raman_active": false, "kinetic_energy": "Cd 62%, Cl 32%"}, {"frequency_cm-1": 96, "symmetry": "B2g", "relative_intensity": null, "raman_active": true, "kinetic_energy": "Bi 60%, Cd 28%"}, {"frequency_cm-1": 103, "symmetry": "Ag", "relative_intensity": null, "raman_active": true, "kinetic_energy": "Cl 51%, Bi 31%"}, {"frequency_cm-1": 107, "symmetry": "B2g", "relative_intensity": null, "raman_active": true, "kinetic_energy": "Cl 92%"}, {"frequency_cm-1": 109, "symmetry": "B2u (∥ b)", "relative_intensity": 100, "raman_active": false, "kinetic_energy": "S 80%", "motion": "stretches Bi–S and Cd–S"}, {"frequency_cm-1": 109, "symmetry": "Ag", "relative_intensity": null, "raman_active": true, "kinetic_energy": "Cl 45%, Cd 28%, Bi 24%"}, {"frequency_cm-1": 121, "symmetry": "Au", "relative_intensity": null, "raman_active": false, "kinetic_energy": "S 72%, Cl 19%", "motion": "stretches Bi–S"}, {"frequency_cm-1": 131, "symmetry": "B1u (∥ c)", "relative_intensity": 13, "raman_active": false, "kinetic_energy": "Cd 72%, S 23%", "motion": "stretches Cd–S"}, {"frequency_cm-1": 140, "symmetry": "B2u (∥ b)", "relative_intensity": 4, "raman_active": false, "kinetic_energy": "Cl 76%"}, {"frequency_cm-1": 146, "symmetry": "B2g", "relative_intensity": null, "raman_active": true, "kinetic_energy": "Cd 77%, Bi 16%"}, {"frequency_cm-1": 150, "symmetry": "Au", "relative_intensity": null, "raman_active": false, "kinetic_energy": "Cl 64%, S 22%"}, {"frequency_cm-1": 150, "symmetry": "B3g", "relative_intensity": null, "raman_active": true, "kinetic_energy": "Cl 75%, S 15%"}, {"frequency_cm-1": 151, "symmetry": "B1g", "relative_intensity": null, "raman_active": true, "kinetic_energy": "Cl 80%"}, {"frequency_cm-1": 153, "symmetry": "B1u (∥ c)", "relative_intensity": 20, "raman_active": false, "kinetic_energy": "Cl 73%, Cd 17%"}, {"frequency_cm-1": 154, "symmetry": "B3u (∥ a)", "relative_intensity": 15, "raman_active": false, "kinetic_energy": "Cl 66%, Cd 19%"}, {"frequency_cm-1": 178, "symmetry": "B1u (∥ c)", "relative_intensity": 12, "raman_active": false, "kinetic_energy": "S 64%, Bi 18%", "motion": "stretches Bi–S and Cd–S"}, {"frequency_cm-1": 181, "symmetry": "B2g", "relative_intensity": null, "raman_active": true, "kinetic_energy": "S 95%", "motion": "stretches Cd–S and Bi–S"}, {"frequency_cm-1": 182, "symmetry": "Ag", "relative_intensity": null, "raman_active": true, "kinetic_energy": "Cl 68%, Cd 16%"}, {"frequency_cm-1": 185, "symmetry": "B3g", "relative_intensity": null, "raman_active": true, "kinetic_energy": "S 85%", "motion": "stretches Bi–S and Cd–S"}, {"frequency_cm-1": 190, "symmetry": "B1g", "relative_intensity": null, "raman_active": true, "kinetic_energy": "S 92%", "motion": "stretches Cd–S and Bi–S"}, {"frequency_cm-1": 191, "symmetry": "Ag", "relative_intensity": null, "raman_active": true, "kinetic_energy": "S 78%, Cl 16%", "motion": "stretches Bi–S and Cd–S"}, {"frequency_cm-1": 192, "symmetry": "B2g", "relative_intensity": null, "raman_active": true, "kinetic_energy": "Cl 75%, Cd 18%"}, {"frequency_cm-1": 216, "symmetry": "B3u (∥ a)", "relative_intensity": 2, "raman_active": false, "kinetic_energy": "S 91%", "motion": "stretches Bi–S and Cd–S"}, {"frequency_cm-1": 219, "symmetry": "B1g", "relative_intensity": null, "raman_active": true, "kinetic_energy": "S 95%", "motion": "stretches Bi–S"}, {"frequency_cm-1": 219, "symmetry": "Au", "relative_intensity": null, "raman_active": false, "kinetic_energy": "S 98%", "motion": "stretches Bi–S"}, {"frequency_cm-1": 222, "symmetry": "B3g", "relative_intensity": null, "raman_active": true, "kinetic_energy": "S 97%", "motion": "stretches Bi–S"}, {"frequency_cm-1": 229, "symmetry": "B2u (∥ b)", "relative_intensity": 4, "raman_active": false, "kinetic_energy": "S 95%", "motion": "stretches Bi–S"}, {"frequency_cm-1": 252, "symmetry": "B1u (∥ c)", "relative_intensity": 7, "raman_active": false, "kinetic_energy": "S 90%", "motion": "stretches Bi–S and Cd–S"}, {"frequency_cm-1": 259, "symmetry": "B3u (∥ a)", "relative_intensity": 11, "raman_active": false, "kinetic_energy": "S 77%", "motion": "stretches Bi–S"}, {"frequency_cm-1": 266, "symmetry": "Ag", "relative_intensity": null, "raman_active": true, "kinetic_energy": "S 94%", "motion": "stretches Bi–S"}, {"frequency_cm-1": 272, "symmetry": "B2g", "relative_intensity": null, "raman_active": true, "kinetic_energy": "S 94%", "motion": "stretches Cd–S and Bi–S"}, {"frequency_cm-1": 279, "symmetry": "B3u (∥ a)", "relative_intensity": 12, "raman_active": false, "kinetic_energy": "S 84%", "motion": "stretches Cd–S"}, {"frequency_cm-1": 281, "symmetry": "Ag", "relative_intensity": null, "raman_active": true, "kinetic_energy": "S 89%", "motion": "stretches Cd–S and Bi–S"}, {"frequency_cm-1": 287, "symmetry": "B1u (∥ c)", "relative_intensity": 0, "raman_active": false, "kinetic_energy": "S 89%", "motion": "stretches Cd–S and Bi–S"}, {"frequency_cm-1": 288, "symmetry": "B2g", "relative_intensity": null, "raman_active": true, "kinetic_energy": "S 92%", "motion": "stretches Bi–S"}, {"frequency_cm-1": 300, "symmetry": "B2g", "relative_intensity": null, "raman_active": true, "kinetic_energy": "S 91%", "motion": "stretches Cd–S and Bi–S"}, {"frequency_cm-1": 303, "symmetry": "B1u (∥ c)", "relative_intensity": 2, "raman_active": false, "kinetic_energy": "S 94%", "motion": "stretches Bi–S"}, {"frequency_cm-1": 305, "symmetry": "Ag", "relative_intensity": null, "raman_active": true, "kinetic_energy": "S 92%", "motion": "stretches Cd–S"}, {"frequency_cm-1": 315, "symmetry": "B3u (∥ a)", "relative_intensity": 0, "raman_active": false, "kinetic_energy": "S 92%", "motion": "stretches Bi–S and Cd–S"}]}, "structure": {"cell": {"a": 9.566, "b": 3.991, "c": 12.67}, "sites": [["Bi", "4c", 0.1952, 0.25, 0.0278], ["Cd", "4c", 0.4984, 0.25, 0.7624], ["S", "4c", 0.2538, 0.25, 0.6685], ["S", "4c", 0.447, 0.25, 0.3886], ["Cl", "4c", 0.0701, 0.25, 0.3923]], "relaxed_in": "r²SCAN", "starting_structure": "a measured one from the Crystallography Open Database"}, "ground_state": {"method": "r²SCAN", "program": "dft", "energy_above_hull_meV_per_atom": 0, "magnetic_order": "none"}, "notes_on_the_results": {"notes": ["The Born charges, as means over directions and each element's atoms, are 4.16 for Bi, 2.86 for Cd, −2.62 for S and −1.80 for Cl. A line's dipole needn't follow from the mean Born charges, since their principal values run from 2.88 to 6.00 for Bi, from 2.25 to 3.55 for Cd, from −3.56 to −1.22 for S and from −2.34 to −1.24 for Cl."]}, "run_times": {"this_property": ["r²SCAN DFPT Γ-point phonons, permittivity and Born charges with their ground state (20 atoms, 40 k-points, further k-points of its own for the field's response): 98 s on 16 vCPUs (AMD EPYC)."]}}